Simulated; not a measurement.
{"formula": "Ti2NiIrCu2Al2", "space_group": "P-4m2", "property": "optical response and colour of a metal", "method": {"name": "r²SCAN", "program": "dft", "known_error": "In our tests on 21 metals, its reflectance near 633 nm missed the measured one by 4 percentage points in the median, but by 19 to 28 in copper, TiN and AuAl₂, and in an earlier test by 38 in VN."}, "notes": ["The spectrum is that of independent particles, without local fields or spin–orbit coupling. The free electrons' damping isn't calculated, but taken as 0.1 eV. The transitions between bands are smeared by 0.1 eV, and their lifetimes, which would smooth peaks and dips, are left out.", "A reflectance is a flat surface's at normal incidence, and the colour is that of its mirror reflection in daylight. They and ε are means over polarisations. The film is free-standing and has that mean ε, and the sunlight is AM1.5G. The sphere is far smaller than the wavelength, and a value for a range is a mean over photon energy. The dip is the lowest clear local minimum from 390 to 750 nm, and its place is only rough.", "r²SCAN puts the filled d bands of Cu too high, so any transitions from them begin too low, in a true metal by some tenths of an eV.", "The lowest plasmon is taken as the first energy at which ε₁ rises through zero with an ε₂ under 2, or under 5 if that zero is sharp. The strongest peak of energy loss can lie far higher. Over 8 eV ε₁ often grazes zero, so the plasmon can be many eV wide, and another zero could have counted. Its energy hasn't been tested against measurement."], "values": {"unscreened_plasma_energy_of_free_electrons_eV": 3.21, "least_unscreened_plasma_energy_over_polarisations_eV": 3.08, "polarisation_of_plasmon_and_onset": "along c", "lowest_plasmon_eV": 16.79, "interband_onset_eV": null, "reflectance_percent": {"450 nm": 44, "550 nm": 47, "633 nm": 54, "650 nm": 53}, "permittivity_at_633_nm": {"ε1": 2.7, "ε2": 22}, "dip_in_reflectance": {"wavelength_nm": 420, "reflectance_percent": 43}, "interband_ε2": {"0.5 eV": 16, "0.75 eV": 22, "1 eV": 40, "1.25 eV": 24, "1.5 eV": 22, "2 eV": 21, "3 eV": 14, "5 eV": 11}, "colour_CIELAB": {"L*": 75, "a*": 4, "b*": 4, "C*": 6}, "sunlight_absorbed_by_an_opaque_piece_percent": 48, "daylight_through_a_10_nm_film_percent": 26, "width_of_hyperbolic_range_eV": 0.0, "absorption_of_a_small_sphere_in_water_um2_per_um3": {"400 to 700 nm": 13, "700 to 1350 nm": 4.8}, "mean_interband_ε2_from_800_to_2500_nm": 25}, "structure": {"cell": {"a": 4.228, "c": 6.009}, "sites": [["Ti", "2g", 0, 0.5, 0.2439], ["Ni", "1a", 0, 0, 0], ["Ir", "1c", 0.5, 0.5, 0.5], ["Cu", "1b", 0.5, 0.5, 0], ["Cu", "1d", 0, 0, 0.5], ["Al", "2g", 0, 0.5, 0.7566]], "relaxed_in": "r²SCAN", "starting_structure": "a calculated one from the Open Quantum Materials Database"}, "ground_state": {"method": "r²SCAN", "program": "dft", "energy_above_hull_meV_per_atom": 17, "magnetic_order": "none"}, "notes_on_the_results": {"notes": ["The free electrons' plasma energy is 3.21 eV (3.1 across c and 3.5 along c). The plasmon is given for light polarised along c, where the crystal conducts best. That polarisation's ε₁ first rises through zero at 0.63 eV, but with an ε₂ of 24 that is too damped to count as a plasmon. The lowest zero that is sharp, or has little loss, is the plasmon at 16.79 eV.", "Up to 8 eV, the mean ε₂ of the transitions between bands has a local peak of 40 at 1.0 eV. For light polarised along c, the ε₂ of the transitions between bands is already over 1 at 0.3 eV, the lowest energy that is looked at, so no onset is given. A clear window, in which it stays under 1 just above the plasmon, is looked for only where the plasmon lies under 5 eV.", "At 633 nm, depending on the polarisation, it reflects 53% across c and 55% along c, a contrast of 3 points by the unrounded values.", "The absorption of a small sphere of it in water has no strong, clear peak between 0.5 and 5 eV, but rises to 48 μm² per μm³ by 5 eV. The sphere's plasmon needs ε₁ near −3.5 and a small ε₂.", "From 4.07 eV to 4.28 eV, ε₁ is negative for one polarisation and positive for another. But to count as hyperbolic it has to be larger in size than ε₂ in both, and no such range is 0.05 eV wide. Within that stretch it comes nearest at 4.14 eV, where ε is −1.2 + 16i across c and 1.1 + 15i along c."]}, "run_times": {"this_property": ["r²SCAN single point with independent-particle optics (8 atoms, 500 k-points, 55 empty bands, k·p interpolation between the k-points): 7.7 min on 4 vCPUs (AMD EPYC)."]}}